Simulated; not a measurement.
{"formula": "Ag2MgSiTe4", "space_group": "I-42m", "property": "surface energy and band edges", "of": {"face": "(0 0 1)", "termination": "half a plane of Ag, with 2 Te at 1.63 Å beneath it as cut"}, "method": {"name": "r²SCAN+rVV10 on a slab, with HSE06 for the band edges that are marked so", "program": "dft", "known_error": "In our tests on ten faces, ionisation energies were on average 0.4 eV off in HSE06 and 0.8 in r²SCAN, and up to 1.1 and 1.7 too low (MgO), and seven faces' affinities 0.3 and 0.4 eV off on average, and up to 0.9 and 1.2; the surface energy is untested."}, "notes": ["The cut leaves half of one plane on each side, and a face that ends in a whole plane can have very different values.", "The cut breaks 10.2 Ag–Te (2.76 Å) bonds per nm², for the two new faces together.", "The slab is bare and stoichiometric. A learned potential (PET-OMat) chose its cut and starting positions, from which r²SCAN+rVV10 relaxed it, with its middle held. A reconstruction may have been missed.", "The remaining notes are on the crystal's structure and ground state.", "r²SCAN+rVV10 puts Cu's and Ag's filled d levels too high, so such a compound's gap is typically 0.6 to 1.1 eV too narrow, and can close.", "With spin–orbit coupling a gap in r²SCAN+rVV10 is usually too narrow, so it needn't be nearer the real one than the gap without."], "caution": "Some of these results are doubtful; see the notes after them.", "structure": {"cell": {"a": 6.27, "c": 12.535}, "sites": [["Ag", "4d", 0, 0.5, 0.25], ["Mg", "2a", 0, 0, 0], ["Si", "2b", 0, 0, 0.5], ["Te", "8i", 0.2297, 0.2297, 0.3799]], "relaxed_in": "r²SCAN+rVV10", "starting_structure": "a calculated one, made by putting other elements into a structure from the Materials Project or the Crystallography Open Database and relaxing it with the learned potential PET-OMat", "slab": {"atoms": 24, "thickness_A": 18.8, "surface_cell": {"a": 6.27, "b": 6.27, "gamma": 90.0}}}, "values": {"surface_energy_J_per_m2": 0.35, "ionisation_energy_eV": 4.88, "electron_affinity_eV": 3.89, "ionisation_energy_hse06_eV": 5.11, "electron_affinity_hse06_eV": 3.69, "gap_at_face_eV": 0.99, "tensile_surface_stress_averaged_over_directions_N_per_m": 0.1, "outer_atoms_move_out_from_slab_middle_A": {"Ag": -1.3}}, "ground_state": {"method": "r²SCAN+rVV10", "program": "dft", "energy_above_hull_meV_per_atom": 30, "magnetic_order": "none"}, "notes_on_the_results": {"notes": ["Relaxing moves Ag atoms by up to 1.3 Å, so the values are of a face that has rearranged, and may no longer end as it was cut.", "The values leave out spin–orbit coupling, which takes the crystal's gap from 0.99 to 0.81 eV, and can move both band edges."]}, "run_times": {"this_property": ["The learned potential PET-OMat, first guess at the structure, which DFT may not use (8 atoms): 8 s on 4 vCPUs (AMD EPYC).", "The learned potential PET-OMat, screening and relaxations of candidate slabs, 3 runs (at most 128 atoms): from 61 s (1 face) to 5.4 min (13 faces) on 16 vCPUs, summing to 7.5 min.", "r²SCAN+rVV10 relaxation in a fixed cell (16 atoms, 16 k-points, cell with vacuum, 4 steps): 71 s on 4 vCPUs (Intel Xeon Platinum 8488C).", "r²SCAN+rVV10 relaxation in a fixed cell, 4 runs (cell with vacuum): from 38 s (24 atoms, 16 k-points, 6 steps) to 2.4 min (64 atoms, 8 k-points, 7 steps) on 16 vCPUs (AMD EPYC), summing to 6.1 min.", "r²SCAN+rVV10 single point, 5 runs: from 15 s (8 atoms, 150 k-points) to 56 s (16 atoms, 60 k-points) on 4 vCPUs, summing to 2.5 min.", "r²SCAN+rVV10 single point, 8 runs: from 21 s (24 atoms, 25 k-points, cell with vacuum) to 2.2 min (40 atoms, 64 k-points, cell with vacuum) on 16 vCPUs (AMD EPYC), summing to 8.0 min.", "r²SCAN+rVV10 single point with band energies, 2 runs (cell with vacuum): 30 s (24 atoms, 25 k-points, bands at 16 k-points) and 2.7 min (64 atoms, 10 k-points, bands at 14 k-points) on 16 vCPUs (AMD EPYC).", "r²SCAN+rVV10 single point with band energies (8 atoms, 75 k-points, bands at 1 k-point): 11 s on 4 vCPUs (AMD EPYC).", "HSE06 single point with band energies (8 atoms, 75 k-points, bands at 2 k-points): 38 s on 16 vCPUs (AMD EPYC).", "HSE06 single point, 2 runs: 37 s (8 atoms, 75 k-points) and 2.9 min (16 atoms, 9 k-points, cell with vacuum) on 16 vCPUs.", "HSE06 single point (48 atoms, 6 k-points, cell with vacuum): 2.9 h on 32 vCPUs (AMD EPYC).", "Together these used 100 vCPU-hours.", "These runs were for 4 cuts of its faces together."]}}